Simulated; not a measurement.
{"formula": "Cr2GaC", "space_group": "P6_3/mmc", "property": "dilute substitutional solute", "of": {"solute": "Y"}, "method": {"name": "r²SCAN supercell, relaxed in a fixed cell and corrected for its strain", "program": "dft", "known_error": "In pure non-magnetic metals, plain r²SCAN missed 22 measured heats of solution by 0.13 eV on average and up to 0.5, 32 changes of volume by 0.6 Å³ and up to 3.8, with transition metals' the worst, and 18 bindings with a vacancy by 0.07 eV and up to 0.2, and all three heats at saturation were 0.3 to 0.7 eV too high; no compound was checked; no magnet was checked in this functional."}, "notes": ["One atom of Y took the place of one of Cr or Ga or C in an antiferromagnetic supercell of 96 atoms that repeats every 10.3 Å, and the atoms were relaxed in the fixed cell. Each of three unlike sites was calculated.", "The remaining notes are on the crystal's structure and ground state.", "r²SCAN can give a metal moments that are too large, or that the real one lacks, and can choose the wrong order."], "caution": "Some of these results are doubtful; see the notes after them.", "structure": {"cell": {"a": 2.963, "c": 12.474}, "sites": [["Cr", "4f", "1/3", "2/3", 0.5834], ["Ga", "2c", "1/3", "2/3", 0.25], ["C", "2a", 0, 0, 0]], "relaxed_in": "r²SCAN", "starting_structure": "a calculated one from the Materials Project"}, "values": {"replaces": "Cr", "heat_of_solution_from_its_element_eV": -0.31, "chemical_potential_of_the_replaced_atom_for_that_heat_from_its_element_eV": -0.17, "heat_of_solution_at_saturation_eV": 1.39, "change_of_volume_Å3_per_solute_atom": 13.0}, "ground_state": {"method": "r²SCAN", "program": "dft", "energy_above_hull_meV_per_atom": 0, "magnetic_order": "antiferromagnetic"}, "notes_on_the_results": {"notes": ["Its heat of solution on Cr is −0.31 eV, counted from hcp Y (space group P6_3/mmc, ferromagnetic in r²SCAN, unlike the real metal; the moments lower that metal by about 40 meV per Y atom), so dissolving it gives off heat. That is for the growth of the host that favours the solute most, with a chemical potential, counted from the element at 0 K, of −0.17 eV for Cr, in equilibrium with elemental C and solid CrGa (structure by analogy). The heat would be 1.36 eV on Ga and 4.41 eV on C, in the growth that favours each. So those differences needn't be site preferences. The Y prefers the site of Cr to that of Ga by 2.00 eV where the host is grown poorest in Cr, the site of Cr to that of Ga by 1.50 eV where it is poorest in Ga, and the site of Cr to that of Ga by 1.71 eV where it is poorest in C. At saturation the heat on Cr is 1.39 eV, with chemical potentials, counted from the elements at 0 K, of −1.53 eV for Y and 0.00 eV for Cr, in equilibrium with elemental Cr, solid YGa₂ from the Materials Project and solid YCr₄C₄ (structure by analogy). That heat depends on how stable solid YCr₄C₄ really is, for which only a predicted structure was used. The higher the heat at saturation, the less dissolves.", "With the Y on Cr, relaxing moves the nearest atoms: 3 C by 0.07 Å outwards. The Y ends 0.48 Å off the site, and as nearest neighbours has 3 C at 2.36 Å and 3 Ga at 2.80 Å. By the cell's stress and the host's bulk modulus, each atom of Y would swell the crystal by 13.0 Å³, or 110% of a mean atom's volume. For the fixed cell's strain, 0.05 eV has been taken off its energy there. For a large misfit, larger cells changed the heats by up to 0.2 eV in our three tests, and may change them by more. The Y itself has next to no moment. The cell has a net moment of 2.16 μB.", "On Ga the Y would change the volume by +8.2 Å³, has a moment of 0.19 μB, and has 6 Cr at 2.79 Å and 6 Ga at 3.00 Å.", "With the Y on C, a check fails. It changes the moments of atoms over 5.1 Å away by up to 4.0 μB, so the supercell has left the crystal's magnetic state. That bears only on a much dearer site's figure.", "No site between the atoms was calculated. Each cell was relaxed again after the Y had been pushed 0.3 Å off its place, so that no symmetry could hold it. That lowered the cell's energy by 2.96 eV for the lone Y on C, and the results above are for that form. A lower form may still have been missed. Zero-point motion and the entropy of vibrations are left out."]}, "run_times": {"this_property": ["Choice of a supercell: 1 s on 16 vCPUs (AMD EPYC).", "r²SCAN single point, 6 runs (spin-polarised): from 16 s (8 atoms, 2,160 k-points) to 7.4 min (96 atoms, 180 k-points) on 16 vCPUs (AMD EPYC), summing to 20 min.", "r²SCAN single point (96 atoms, 180 k-points, spin-polarised): 24 min on 32 vCPUs (Intel Xeon).", "r²SCAN relaxation in a fixed cell, 10 runs (96 atoms, 3×3×3 k-mesh, spin-polarised): from 2.9 min (5 steps) to 31 min (26 steps) on 16 vCPUs (AMD EPYC), summing to 78 min.", "Together these used 39 vCPU-hours.", "Its runs, timed or not, include those on the perfect crystal, but not any shared ones behind its elements' energies and its competing phases."]}}